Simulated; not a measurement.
{"formula": "Bi14Mo5O36", "space_group": "C2", "property": "point defect", "of": {"defect": "F on O's site", "site": ["O", "4c", 0.1052, 0.1895, 0.8351]}, "method": {"name": "r²SCAN supercell at one k-point, searched from several starting structures in PBEsol, corrected for its size, and set against HSE06's band edges", "program": "VASP 6.6.1, with our DFT code for the band edges and the permittivity, and pydefect 0.10.1 for the correction", "known_error": "Twenty donors' levels were 0.15 eV from measured ones on average, but the seven deeper than 0.1 eV were 0.4 off and the worst 1.4; formation energies were 0.5 eV off for Schottky and Frenkel pairs, nearly all in halides, and a like calculation of neutral oxygen vacancies was 0.8 eV off."}, "notes": ["Charges from +1 to −3 were calculated, in a supercell of 110 atoms whose images lie 10.4 Å apart. There, at one mean-value k-point, away from Γ, VASP relaxed 20 defect structures with PBEsol, and then, with r²SCAN, the best at each charge that the defect held. A relaxation stops, often at its first step in the second functional, once it is predicted to gain under 4 meV more in the first or 8 meV in the second, and that gain is counted. One that runs out of steps may have up to 50 meV left. The size correction (after Kumagai and Oba) uses a static permittivity of 28 to 43 by axis. Of three sites it is on the one that is lowest at a charge of +1, by 0.05 and 0.45 eV in PBEsol. Its other charges were started only there, and on another site its levels may differ. Of the 19 sites that O has, only three were calculated.", "The band edges are HSE06's, by our DFT code, 3.6 eV apart. Aligned by the mean electrostatic potential, HSE06's valence-band top lies 0.49 eV below r²SCAN's, and its conduction-band bottom 0.30 eV above r²SCAN's, whose gap is 2.84 eV with the supercell's settings. These values leave out spin–orbit coupling, which narrows the ground state's gap by 0.10 eV. Unless it is said below, a deep level stays put while those edges move, so its depth changes by that edge's shift.", "Only the nearest neighbours are listed, so longer bonds may be left out."], "caution": "Some of these results are doubtful; see the notes after them.", "values": {"stable_charges": null, "transition_levels": null, "formation_energy_with_fermi_level_at_valence_band_top_eV": null, "formation_energy_with_fermi_level_in_mid_gap_eV": null}, "structure": {"cell": {"a": 34.482, "b": 5.665, "c": 8.664, "beta": 99.48}, "sites": [["Bi", "4c", 0.0263, 0, 0.327], ["Bi", "4c", 0.0518, 0.5, 0.6067], ["Bi", "4c", 0.1049, 0.4772, 0.2676], ["Bi", "4c", 0.1301, 0.9735, 0.557], ["Bi", "4c", 0.1805, 0.0077, 0.2252], ["Bi", "4c", 0.2101, 0.5616, 0.5322], ["Bi", "4c", 0.2414, 0.0032, 0.8111], ["Mo", "2a", 0, 0.4906, 0], ["Mo", "4c", 0.0813, 0.9862, 0.94], ["Mo", "4c", 0.1611, 0.5157, 0.9007], ["O", "2b", 0, 0.2136, 0.5], ["O", "2b", 0, 0.7106, 0.5], ["O", "4c", 0.0137, 0.3199, 0.8451], ["O", "4c", 0.0393, 0.6707, 0.0896], ["O", "4c", 0.0451, 0.8552, 0.7942], ["O", "4c", 0.0683, 0.1389, 0.1049], ["O", "4c", 0.0733, 0.2666, 0.4287], ["O", "4c", 0.0764, 0.7555, 0.4466], ["O", "4c", 0.1052, 0.1895, 0.8351], ["O", "4c", 0.1181, 0.7768, 0.0165], ["O", "4c", 0.1282, 0.6139, 0.7291], ["O", "4c", 0.1497, 0.2128, 0.3777], ["O", "4c", 0.1525, 0.7272, 0.3924], ["O", "4c", 0.1559, 0.3711, 0.0839], ["O", "4c", 0.1918, 0.3157, 0.819], ["O", "4c", 0.195, 0.7467, 0.9577], ["O", "4c", 0.198, 0.9095, 0.6251], ["O", "4c", 0.2317, 0.7313, 0.3422], ["O", "4c", 0.2329, 0.2142, 0.3064]], "relaxed_in": "r²SCAN", "starting_structure": "a calculated one from the Materials Project"}, "ground_state": {"method": "r²SCAN", "program": "our DFT code", "energy_above_hull_meV_per_atom": 1, "magnetic_order": "none"}, "notes_on_the_results": {"notes": ["The defect's levels aren't settled, since at a charge of 0 a run didn't finish or didn't settle, and at a charge of −3 the whole cell rearranged. Started from the same rearrangement, the perfect supercell gains nothing that matters in PBEsol, so the rearrangement is the defect's own, and reaches too far for this cell.", "The study goes on without counting those runs of the defect, so none of the numbers below is settled. That leaves no calculated state at a charge of −3, though one there may be stable. It may lie far lower, so any formation energy below may be far too high, and any charge beyond those that were calculated is a guess. As the Fermi level rises through the gap, the defect's charge goes from +1 to 0, then −2. (+1/0) lies 2.61 eV above the valence-band top and 1.03 eV below the conduction-band bottom. (0/−2) lies 3.14 eV above the valence-band top and 0.50 eV below the conduction-band bottom. It takes more than one electron at once, but there the charge −1 lies 0.01 eV higher, so near that a negative U isn't shown. A missing state could only deepen the donor level.", "At a charge of +1, it has 1 Mo at 1.95 Å, where O had 1 Mo at 1.75 Å. At a charge of 0, with one unpaired electron and 73% of the atoms' spin on one Mo, it has 1 Mo at 2.01 Å, where O had 1 Mo at 1.75 Å. At a charge of −2, with one unpaired electron and 56% of the atoms' spin on two Mo, it has 1 Mo at 2.07 Å, where O had 1 Mo at 1.75 Å, and lies 0.3 Å off the site, and 11 O atoms have moved 0.6 to 0.8 Å off their sites.", "Formation energy, not settled: 0.18 eV with the Fermi level in mid-gap (−1.64 eV at the valence-band top and −0.03 eV at the conduction-band bottom), under the conditions of growth that favour the defect most, with chemical potentials, counted from the elements at 0 K, of −3.65 eV for F and −2.18 eV for O, in equilibrium with elemental Bi, solid Bi₂MoO₆ from the Materials Project and solid BiOF from the Materials Project. Where the energy is below zero, the defect would form until it had moved the Fermi level. These energies put the crystal 1 meV per atom above its competing phases of other formulas, which is within the functional's error, so it is taken as level with them, which narrows the chemical potentials' range or fixes them.", "At a charge of 0 the defect can capture a hole from the valence-band top, which frees 2.61 eV. Its luminescence isn't settled, since its levels aren't, so these numbers are only for information. The atoms then move, by 8.8 amu^½ Å in mass-weighted distance, and give 0.95 eV to phonons, so the emission peaks at 1.66 eV. Of that relaxation, 0.21 eV is the correction for the cell's size, mostly for the ions' polarisation beyond it. The motion and its forces are only those within the cell. By the forces that set off that motion, the phonons' mean energy is 67 meV, and so the Huang–Rhys factor is 14. That makes the band 0.59 eV wide at half its height in the cold, and 0.64 eV at 300 K. The two states' parabolas cross 0.72 eV up, which is the classical barrier to capture without light. Any error in HSE06's gap passes into these energies.", "At a charge of 0 and −3 at least one starting structure didn't settle, or rearranged the whole cell, and is left out.", "These further numbers aren't settled. A state at a charge of −3 isn't counted, since the whole cell rearranged. If it is counted, then by r²SCAN's own states, at +1, 0, −1, −2 and −3, the uncounted state at a charge of −3 misses being stable by 0.01 eV. A carrier in a wide orbital is counted from its band edge there, and moves with it from r²SCAN to HSE06. The energy of so spread an electron depends on the cell. At its one k-point, the perfect crystal's lowest empty level lies 0.09 eV above the conduction-band bottom.", "The remaining notes are on the crystal's structure and ground state.", "Without spin–orbit coupling, a wide gap in r²SCAN of an oxide of Bi is typically within about 10% of the measured edge of absorption."]}, "run_times": {"this_property": ["Our DFT code, r²SCAN single point (55 atoms, 60 k-points): 52 s on 16 vCPUs (AMD EPYC).", "Our DFT code, HSE06 single point with band energies (55 atoms, 15 k-points, bands at 6 k-points): 11 min on 32 vCPUs (AMD EPYC).", "Our DFT code, r²SCAN single point with band energies (55 atoms, 25 k-points, bands at 4 k-points): 28 s on 16 vCPUs (AMD EPYC).", "Our DFT code, r²SCAN DFPT Γ-point phonons, permittivity and Born charges with their ground state (55 atoms, 25 k-points, further k-points of its own for the field's response): 16 min on 16 vCPUs (AMD EPYC).", "pydefect, finite-size charge corrections, 23 runs: 2 to 4 s each on 4 vCPUs (AMD EPYC), summing to 69 s.", "Its runs, timed or not, include those on the perfect crystal, and any on an element, but not those behind its hull of competing phases."]}}